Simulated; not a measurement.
{"formula": "SrAcAl3O7", "space_group": "Cmm2", "property": "lattice thermal conductivity", "of": {"temperature_K": 600}, "method": {"name": "the phonons' Boltzmann equation with three-phonon, four-phonon and isotope scattering, and wave-like tunnelling between branches, on forces from r²SCAN", "program": "The DFT code, phono3py 4.13 and FourPhonon 1.3, with our own scripts for the force constants", "known_error": "In our test of r²SCAN near 300 K on 7 crystals with such strongly damped phonons, it was typically a factor of 1.4 from the measured value, and mostly too low."}, "notes": ["The crystal is taken as perfectly ordered, and any mixing of its elements on one kind of site, as in a solid solution, would usually lower the conductivity, and greatly if their masses differ widely.", "The conductivity is a mean over directions, for the perfect lattice as it is at 0 K, whether or not that survives to this temperature.", "The force constants were fitted to the forces in 70 randomly displaced supercells, with Born charges found by perturbation theory with r²SCAN.", "The strongest bonds set the cubic forces' share, which says little of a loosely held atom.", "The carriers' medians are weighted by the heat that each mode carries, and that of the free path needn't be the product of the other two. These medians follow whichever modes still carry the heat, so more scattering can raise them.", "Branches are counted from the lowest at each wavevector.", "The phonons' mesh has 162 wavevectors, and a listed mode's share of the heat is that of all its equivalent wavevectors together. The modes nearest Γ also stand for the longer waves that the mesh misses, so their shares, and those of the lowest frequencies, depend on the mesh. The four-phonon rates are sampled at random, so the lifetime and share of a mode that is scattered mostly that way can be far off.", "Tunnelling between branches is in the conductivity, and is left out of the shares of the heat and of the medians.", "Ac is taken as one isotope, and the defects that radioactive decay leaves in a real crystal, which lower its conductivity, are left out.", "Wavevectors q are in the reciprocal axes of the conventional cell.", "The vibrations are calculated without spin–orbit coupling, which can shift them with such heavy atoms.", "The remaining notes are on the crystal's structure and ground state.", "The gap in r²SCAN is typically 20 to 30% too narrow, by our tests."], "caution": "Some of these results are doubtful; see the notes after them.", "values": {"conductivity_W_per_m_K": 2.2, "conductivity_by_axis_W_per_m_K": {"a": 2.2, "b": 2.6, "c": 1.8}, "isotopically_pure_conductivity_W_per_m_K": 2.2, "conductivity_in_100_nm_grains_W_per_m_K": 1.9, "conductivity_by_axis_within_one_100_nm_grain_W_per_m_K": {"a": 2.0, "b": 2.2, "c": 1.4}, "frequency_below_which_heat_is_carried_in_100_nm_grains_cm-1": {"50%": 61, "90%": 420}, "percent_of_heat_by_the_lowest_three_branches_in_100_nm_grains": 57, "lattice_thermal_diffusivity_mm2_per_s": 0.82, "isochoric_heat_capacity_MJ_per_m3_K": 2.68, "heat_carriers": {"median_free_path_nm": 18, "median_speed_km_per_s": 2.8, "median_lifetime_ps": 6.4, "percent_of_heat_capacity_that_carries_half_the_heat": 0.44}, "frequency_below_which_heat_is_carried_cm-1": {"50%": 56, "90%": 388}, "percent_of_heat_by_frequency_cm-1": {"0 to 100": 74, "100 to 200": 7, "200 to 300": 4, "300 to 400": 5, "400 to 500": 4, "500 to 600": 1, "over 600": 4}, "percent_of_heat_by_branch": {"1": 18, "2": 31, "3": 17, "4": 5, "5": 2, "6": 1, "7 to 72": 26}, "modes_that_carry_the_most_heat": [{"branch": 3, "at": "q = (0, 0, 1/9)", "equivalent_wavevectors": 2, "frequency_cm-1": 42, "speed_km_per_s": 5.9, "lifetime_ps": 17, "percent_of_heat": 7.6}, {"branch": 2, "at": "q = (1/3, 0, 1/9)", "equivalent_wavevectors": 4, "frequency_cm-1": 40, "speed_km_per_s": 2.9, "lifetime_ps": 17, "percent_of_heat": 4.9}, {"branch": 2, "at": "q = (0, 1/3, 1/9)", "equivalent_wavevectors": 4, "frequency_cm-1": 40, "speed_km_per_s": 3.0, "lifetime_ps": 16, "percent_of_heat": 4.8}, {"branch": 2, "at": "q = (0, 1/3, 0)", "equivalent_wavevectors": 2, "frequency_cm-1": 32, "speed_km_per_s": 2.9, "lifetime_ps": 24, "percent_of_heat": 4.4}, {"branch": 3, "at": "q = (0, 1/3, 0)", "equivalent_wavevectors": 2, "frequency_cm-1": 62, "speed_km_per_s": 5.5, "lifetime_ps": 6.6, "percent_of_heat": 4.3}, {"branch": 2, "at": "q = (1/3, 0, 0)", "equivalent_wavevectors": 2, "frequency_cm-1": 32, "speed_km_per_s": 2.9, "lifetime_ps": 21, "percent_of_heat": 3.9}, {"branch": 3, "at": "q = (1/3, 0, 0)", "equivalent_wavevectors": 2, "frequency_cm-1": 57, "speed_km_per_s": 4.3, "lifetime_ps": 8.5, "percent_of_heat": 3.5}, {"branch": 2, "at": "q = (1/3, 1/3, 1/9)", "equivalent_wavevectors": 8, "frequency_cm-1": 52, "speed_km_per_s": 2.6, "lifetime_ps": 6.3, "percent_of_heat": 2.5}], "heat_capacity_weighted_anharmonic_linewidth_percent_of_frequency": 4.0, "cubic_forces_at_classical_thermal_displacements_percent_of_harmonic": 21, "four_phonon_percent_of_heat_carrying_phonons_scattering": 17, "tunnelling_percent_of_conductivity": 32}, "structure": {"cell": {"a": 11.136, "b": 11.365, "c": 5.302}, "sites": [["Sr", "4d", 0.16, 0, 0], ["Al", "4c", 0.25, 0.25, 0.4847], ["Al", "4d", 0.355, 0, 0.4529], ["Al", "4e", 0, 0.1395, 0.525], ["Ac", "4e", 0, 0.3347, 0.9828], ["O", "2a", 0, 0, 0.6581], ["O", "2b", 0, 0.5, 0.3207], ["O", "4d", 0.3615, 0, 0.7803], ["O", "4e", 0, 0.1424, 0.1988], ["O", "8f", 0.1243, 0.2109, 0.6704], ["O", "8f", 0.2077, 0.3743, 0.3038]], "relaxed_in": "r²SCAN", "starting_structure": "a guess, made by putting other elements into another crystal's structure, and relaxing or resizing it with learned potentials"}, "ground_state": {"method": "r²SCAN", "program": "dft", "energy_above_hull_meV_per_atom": 0, "magnetic_order": "none"}, "notes_on_the_results": {"notes": ["The conductivity would be 16% higher without four-phonon scattering, and unchanged in the relaxation-time approximation.", "Our own correction for the longest sound waves, which phono3py's mesh samples poorly, gives 14% of the conductivity.", "The grains' walls are taken to scatter every phonon. The conductivity in grains includes 0.72 W/(m K) of tunnelling, which was calculated again with the walls' scattering added to the modes' widths. The values by axis within one grain include tunnelling.", "Tunnelling isn't calculated again for the mean values without four-phonon scattering and with one isotope of each element, but is held at 0.72 W/(m K).", "By the fitted force constants, the lowest optical mode at Γ is 63 cm⁻¹, with 75% of its kinetic energy on Ac and 23% on Sr; and the lowest mode of the waves that double the cell, at q = (1/2, 1/2, 0), is 54 cm⁻¹, with 62% of its kinetic energy on Ac, 16% on O and 13% on Sr. A mode can be low because its atoms are heavy, so these shares needn't show which atom is held most loosely.", "At 600 K its phonons are strongly damped. Heat then also shifts their frequencies, which is left out, and can change the value by a third or more.", "A separate calculation of its harmonic spectrum, by frozen waves, found no imaginary mode at its own wavevectors."]}, "run_times": {"this_property": ["Drawing of randomly displaced supercells: 2 s on 4 vCPUs (AMD EPYC).", "r²SCAN single point, 74 runs: from 14 s (72 atoms, 4 k-points) to 2.5 min (120 atoms, 4 k-points) on 16 vCPUs, summing to 56 min.", "r²SCAN DFPT permittivity and Born charges with their ground state (24 atoms, 24 k-points, 96-point k-mesh for the field's response in a reduced basis): 3.5 min on 16 vCPUs (Intel Xeon).", "phono3py and FourPhonon, phonon Boltzmann transport with three-phonon scattering and randomly sampled four-phonon processes, after a fit of force constants to given forces (24 atoms, 162 three-phonon q-points): 6.0 min on 16 vCPUs (AMD EPYC).", "Together these used 18 vCPU-hours."]}}